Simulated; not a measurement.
{"material": "Ru(0001) on ZrC(110) (rock salt structure)", "family": "metal films on conducting carbides and nitrides", "design": {"metal": "Ru(0001)", "substrate": "ZrC(110)"}, "interface": "Ru(0001) on ZrC(110) (rock salt structure)", "metal_structure": "hcp", "model": "A clean film on a clean face, at 0 K. It is strained to a common cell with at least six of its atoms to a layer, and never to a smaller one or a multiple of that, even where the two lattices match, so it usually meets the face at many different sites. The work of adhesion is the work to part them, or twice the metal's surface energy if that is less. The contact angle follows from it by the Young–Dupré equation.", "method": "r²SCAN+rVV10 with PAW, in the DFT code. The learned potential PET-MAD searched for the face's reconstruction and the film's placing, and DFT relaxed the lowest that it found, with the ceramic's lower half held and the film's outer layers rigid. There is no dipole correction. The film was laid on two reconstructions. The first is from a search of the face's smallest cell, and the second is the lowest that fits this cell from further searches, of larger cells too. The work is counted from the more stable interface, which is the first, to the lower of the two bare slabs and of the two free films. The structures, the distances and the work before the sides relax are that interface's. The ceramic's surface energy is that of the lowest reconstruction that PET-MAD found in short searches of the face's smallest cell and of larger ones, by r²SCAN+rVV10, with its own PAW datasets and a smooth cutoff centred on 390 eV. It was relaxed on the slab's top, and the underside's share was taken off, so that the value is for a slab with it on both faces. A longer search might lower it. Each material's crystal, the ceramic's surface energy and the metal's were calculated once beforehand, and aren't among this design's timed runs. The crystals are from the DFT code, and a surface energy whose method isn't given above is from the DFT code.", "check_against_measurements": {"summary": "The work of adhesion was compared with published wetting, mostly read at second hand (Samsonov 1980, Xiao 1996, Nicholas 1998, Frage 2002, and others). Nearly all is of liquid drops, whose works were divided by 0.78, the median ratio of the liquids' measured tensions to the calculated surface energies. Only six pairs on these crystals were scored, too few for a verdict. Changes between Ag, Cu, Co and Ni on TiN were 0.89 J/m² off, against 1.68 for predicting none. The one change of substrate was 2.7 J/m² off, against a single doubtful angle for Co on ZrN, so the least change is supported only for a change of metal. On TiN and TiC, Ag, Cu, Co and Sn came out 0.5 to 1.2 J/m² too high. Pairs that reacted in the laboratory or were disputed were left out, though some are allowed here, such as Co on TiC. The angle was not scored, and the height is unchecked. Those six are all on the rock salt structure. Two that were found later, Cu on Mo₂C and Ag on Ti₂SnC, were missed by 0.1 and 0.2 J/m². The second was calculated to wet fully, so its value is just twice silver's surface energy. The other structures are unchecked, as are films of Sb, Bi and compounds.", "properties": {"work of adhesion": {"bar": "missed, with an error in a change of 1.30 J/m² where at most 0.45 was allowed, on 4 independent changes where 8 were needed", "least_change_taken_as_resolved": "1.5 J/m²"}}}, "caution": "Some of these results are doubtful; see the notes after them.", "work_of_adhesion_J_per_m2": 4.55, "work_to_part_J_per_m2": 4.55, "work_to_part_before_sides_relax_J_per_m2": 6.4, "work_to_part_by_PET_MAD_J_per_m2": null, "given_back_as_sides_relax_J_per_m2": null, "contact_angle_degrees": 66, "metal_surface_energy_J_per_m2": 3.24, "ceramic_surface_energy_mean_of_both_faces_J_per_m2": 3.29, "first_layer_above_highest_ceramic_atom_angstrom": 1.57, "first_layer_to_nearest_ceramic_atom": {"Ru–Zr": {"least_angstrom": 2.59, "mean_angstrom": 2.7, "film_atoms": 10, "film_atoms_near_the_least": 10, "near_means_within_angstrom": 0.35}, "Ru–C": {"least_angstrom": 2.11, "mean_angstrom": 2.16, "film_atoms": 10, "film_atoms_near_the_least": 10, "near_means_within_angstrom": 0.35}}, "in_the_top_angstrom_of_a_cell_of_the_bare_face": "1 C and 1 Zr, for the reconstruction under the film", "area_angstrom2": 62.6, "film_principal_strains": [0.0073, -0.0131], "angle_as_laid_between_film_shortest_in_plane_bond_and_face_shortest_repeat_degrees": 0.0, "k_mesh": [5, 2, 1], "structure_relaxed_by_PET_MAD": {"cell_angstrom": [[0.0, 4.703, 0.0], [-13.302, 0.0, 0.0], [0.0, 0.0, 26.022]], "elements": ["Zr", "Zr", "Zr", "Zr", "C", "C", "C", "C", "Zr", "Zr", "Zr", "Zr", "C", "C", "C", "C", "Zr", "Zr", "Zr", "Zr", "C", "C", "C", "C", "Zr", "Zr", "Zr", "Zr", "C", "C", "C", "C", "Zr", "Zr", "Zr", "Zr", "C", "C", "C", "C", "Ru", "Ru", "Ru", "Ru", "Ru", "Ru", "Ru", "Ru", "Ru", "Ru", "Ru", "Ru", "Ru", "Ru", "Ru", "Ru", "Ru", "Ru", "Ru", "Ru", "Ru", "Ru", "Ru", "Ru", "Ru", "Ru", "Ru", "Ru", "Ru", "Ru", "Ru", "Ru", "Ru", "Ru", "Ru", "Ru", "Ru", "Ru", "Ru", "Ru"], "positions_angstrom": [[-8.311, 2.353, 5.546], [-4.986, 2.353, 5.546], [-1.66, 2.353, 5.546], [-11.637, 2.353, 5.546], [-8.315, 4.703, 5.5], [-4.989, 4.703, 5.5], [-1.664, 4.703, 5.5], [-11.64, 4.703, 5.5], [-9.976, 0.001, 7.051], [-6.65, 0.001, 7.051], [-3.324, 0.001, 7.051], [-13.301, 0.001, 7.051], [-9.975, 2.353, 7.003], [-6.65, 2.353, 7.003], [-3.324, 2.353, 7.003], [-13.301, 2.353, 7.003], [-8.314, 2.352, 8.739], [-4.988, 2.352, 8.739], [-1.663, 2.352, 8.739], [-11.639, 2.352, 8.739], [-8.314, 0.0, 8.739], [-4.988, 0.0, 8.739], [-1.663, 0.0, 8.739], [-11.639, 0.0, 8.739], [-9.978, -0.065, 10.368], [-6.64, -0.001, 10.326], [-3.327, 0.064, 10.377], [-13.315, -0.002, 10.325], [-9.978, 2.287, 10.397], [-6.65, 2.35, 10.388], [-3.328, 2.413, 10.376], [-13.307, 2.35, 10.388], [-8.302, 2.267, 11.9], [-4.989, 2.427, 11.895], [-1.668, 2.427, 11.895], [-11.655, 2.266, 11.899], [-8.481, -0.183, 12.586], [-4.856, 0.147, 12.498], [-1.802, 0.148, 12.502], [-11.478, -0.184, 12.582], [-9.979, 3.601, 13.832], [-8.651, 5.836, 14.215], [-12.644, 3.591, 14.096], [-11.306, 5.837, 14.213], [-15.3, 3.612, 14.216], [-13.988, 5.839, 14.08], [-17.958, 3.612, 14.215], [-16.629, 5.791, 13.745], [-20.617, 3.592, 14.1], [-19.273, 5.836, 14.076], [-11.3, 4.279, 16.27], [-9.978, 6.712, 16.251], [-13.959, 4.314, 16.285], [-12.647, 6.679, 16.24], [-16.629, 4.325, 16.301], [-15.311, 6.624, 16.2], [-19.299, 4.315, 16.284], [-17.949, 6.623, 16.198], [-8.657, 4.28, 16.272], [-20.611, 6.678, 16.241], [-9.978, 3.515, 18.394], [-8.648, 5.867, 18.394], [-12.638, 3.515, 18.394], [-11.308, 5.867, 18.394], [-15.299, 3.515, 18.394], [-13.969, 5.867, 18.394], [-17.959, 3.515, 18.394], [-16.629, 5.867, 18.394], [-20.62, 3.515, 18.394], [-19.29, 5.867, 18.394], [-11.308, 4.299, 20.522], [-9.978, 6.65, 20.522], [-13.969, 4.299, 20.522], [-12.638, 6.65, 20.522], [-16.629, 4.299, 20.522], [-15.299, 6.65, 20.522], [-19.29, 4.299, 20.522], [-17.959, 6.65, 20.522], [-8.648, 4.299, 20.522], [-20.62, 6.65, 20.522]]}, "structure_relaxed_by_DFT": {"cell_angstrom": [[0.0, 4.703, 0.0], [-13.302, 0.0, 0.0], [0.0, 0.0, 26.022]], "elements": ["Zr", "Zr", "Zr", "Zr", "C", "C", "C", "C", "Zr", "Zr", "Zr", "Zr", "C", "C", "C", "C", "Zr", "Zr", "Zr", "Zr", "C", "C", "C", "C", "Zr", "Zr", "Zr", "Zr", "C", "C", "C", "C", "Zr", "Zr", "Zr", "Zr", "C", "C", "C", "C", "Ru", "Ru", "Ru", "Ru", "Ru", "Ru", "Ru", "Ru", "Ru", "Ru", "Ru", "Ru", "Ru", "Ru", "Ru", "Ru", "Ru", "Ru", "Ru", "Ru", "Ru", "Ru", "Ru", "Ru", "Ru", "Ru", "Ru", "Ru", "Ru", "Ru", "Ru", "Ru", "Ru", "Ru", "Ru", "Ru", "Ru", "Ru", "Ru", "Ru"], "positions_angstrom": [[-8.311, 2.353, 5.546], [-4.986, 2.353, 5.546], [-1.66, 2.353, 5.546], [-11.637, 2.353, 5.546], [-8.315, 4.703, 5.5], [-4.989, 4.703, 5.5], [-1.664, 4.703, 5.5], [-11.64, 4.703, 5.5], [-9.976, 0.001, 7.051], [-6.65, 0.001, 7.051], [-3.324, 0.001, 7.051], [-13.301, 0.001, 7.051], [-9.975, 2.353, 7.003], [-6.65, 2.353, 7.003], [-3.324, 2.353, 7.003], [-13.301, 2.353, 7.003], [-8.314, 2.352, 8.739], [-4.988, 2.352, 8.739], [-1.663, 2.352, 8.739], [-11.639, 2.352, 8.739], [-8.314, 0.0, 8.739], [-4.988, 0.0, 8.739], [-1.663, 0.0, 8.739], [-11.639, 0.0, 8.739], [-9.976, -0.05, 10.373], [-6.648, -0.0, 10.32], [-3.325, 0.05, 10.364], [-13.305, -0.0, 10.32], [-9.976, 2.298, 10.385], [-6.648, 2.353, 10.385], [-3.325, 2.403, 10.385], [-13.305, 2.352, 10.385], [-8.301, 2.289, 11.887], [-4.997, 2.412, 11.891], [-1.654, 2.412, 11.891], [-11.652, 2.289, 11.887], [-8.448, -0.146, 12.487], [-4.866, 0.14, 12.467], [-1.786, 0.14, 12.467], [-11.506, -0.146, 12.487], [-9.977, 3.638, 13.766], [-8.645, 5.832, 14.175], [-12.609, 3.595, 14.076], [-11.31, 5.832, 14.175], [-15.274, 3.618, 14.178], [-13.994, 5.836, 14.083], [-17.983, 3.619, 14.178], [-16.628, 5.755, 13.747], [-20.648, 3.596, 14.076], [-19.263, 5.836, 14.082], [-11.3, 4.29, 16.272], [-9.978, 6.69, 16.228], [-13.955, 4.305, 16.263], [-12.636, 6.675, 16.24], [-16.629, 4.305, 16.267], [-15.31, 6.638, 16.227], [-19.302, 4.305, 16.263], [-17.948, 6.638, 16.227], [-8.656, 4.29, 16.272], [-20.621, 6.675, 16.24], [-9.978, 3.523, 18.349], [-8.648, 5.874, 18.349], [-12.638, 3.523, 18.349], [-11.308, 5.874, 18.349], [-15.298, 3.523, 18.349], [-13.968, 5.874, 18.349], [-17.959, 3.523, 18.349], [-16.629, 5.874, 18.349], [-20.619, 3.523, 18.349], [-19.289, 5.874, 18.349], [-11.308, 4.306, 20.477], [-9.978, 6.658, 20.477], [-13.968, 4.306, 20.477], [-12.638, 6.658, 20.477], [-16.629, 4.306, 20.477], [-15.298, 6.658, 20.477], [-19.289, 4.306, 20.477], [-17.959, 6.658, 20.477], [-8.648, 4.306, 20.477], [-20.619, 6.658, 20.477]]}, "notes_on_the_results": {"warnings": ["The ceramic's top, from which the height is taken, is at its highest C, and 0.51 Å above the bare face's. Of the atoms in its outer 1 Å, 4 of 4 C have risen by 0.49 to 0.51 Å. The rest have kept their heights within 0.1 Å.", "The film lies on a reconstruction that, when bare, is 0.42 J/m² above the other. The work to part assumes that the face has time to rebuild as it's bared, and would be 4.97 J/m² if it hadn't. A film that is laid cold may stay on the lower reconstruction, where it takes 3.98 J/m² to part.", "The face's reconstructions come from short searches, so the film or the bare face may prefer yet another."], "why_null": "work_to_part_by_PET_MAD_J_per_m2 and given_back_as_sides_relax_J_per_m2 weren't calculated for the slabs that give the work to part."}, "run_times": ["search of a film's placings with PET-MAD (80 atoms): 42 s on 16 vCPUs (Intel Xeon).", "r²SCAN+rVV10 relaxation of a slab, 5 runs (40 to 80 atoms): 24 to 238 s each on 16 vCPUs (AMD EPYC, Intel Xeon).", "r²SCAN+rVV10 single point of a bare slab, 2 runs (40 atoms): 26 to 31 s each on 16 vCPUs (Intel Xeon).", "r²SCAN+rVV10 single point of a bare film in the DFT code, 2 runs (40 atoms): 50 to 61 s each on 16 vCPUs (Intel Xeon).", "r²SCAN+rVV10 single point of a joined cell, 2 runs (80 atoms): 44 to 117 s each on 16 vCPUs (Intel Xeon).", "search of a film's placings with PET-MAD (80 atoms): 62 s on 16 vCPUs (Intel Xeon).", "r²SCAN+rVV10 relaxation of a joined cell (80 atoms): 211 s on 16 vCPUs (Intel Xeon).", "r²SCAN+rVV10 relaxation of a bare slab, 2 runs (40 atoms): 97 to 1,092 s each on 16 vCPUs (Intel Xeon).", "r²SCAN+rVV10 relaxation of a bare film in the DFT code, 2 runs (40 atoms): 135 to 1,581 s each on 16 vCPUs (Intel Xeon)."]}